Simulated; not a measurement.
{"film": "amorphous GeSe₂", "gas": "CO₂", "method": "Plane-wave PAW DFT in VASP 6.6.1, at Γ, in fixed periodic cells with one neutral molecule or atom of the gas. The learned potential PET-MAD-S 1.6, with D3, proposed the sites and paths, and chose the optimiser's steps. Any structure here was then relaxed on r²SCAN+rVV10's own forces, with a cutoff of 400 eV and VASP's standard PAW datasets for most non-metals. Those settings also gave the vibrations, and leave multiple bonds such as N₂'s about 1% too long. Energies are single points at those structures, with more accurate datasets and a cutoff of 600 eV, in r²SCAN+rVV10, rev-vdW-DF2, PBE0-D3(BJ) and r²SCAN. The last lacks long-range dispersion, and any of them may prefer another site or path than the first's. Spin is assumed to be absent. Energies have no zero-point or thermal term, unless they say so.", "cells": "The film is modelled by 6 periodic cells, with no surface, which were chosen from 10 for a low energy and a wide gap. First a learned NEP potential quenched them from the melt at a median of about 0.5 K/ps under 0.3 GPa, and the learned PET-MAD-S 1.6 annealed those. r²SCAN, in an earlier build of our DFT code, then aged each by keeping whichever of over 100 local disturbances lowered it, and r²SCAN+rVV10 relaxed it to zero stress. This case tried 5 of them, with their atoms relaxed again in VASP.", "check_against_measurements": "This case has no verdict of its own. r²SCAN+rVV10's medians, with zero-point energy, were compared with measurements by marks that were set beforehand. Plain, melt-quenched amorphous SiO₂ passes, against silica glass. For He, Ne, H₂, O₂, Ar and N₂ the barriers to diffusion are off by 0.11 eV (14%) on average, and the permeabilities, at 200 to 1,000 °C, by a factor of 5. With Kr too, the permeabilities' activation energies are off by 0.16 eV (19%). Ar's barriers are too high, and O₂'s and N₂'s too low. SiO₂ of ordinary density that was built by bond switching is too open: its permeabilities are about 30 times too high, and their activation energies just miss their mark of 25%. A looser set of four barriers to diffusion, whose real films may differ from these cells, is off by 44%, and misses its mark of 35%. He's in amorphous ZrSiO₄ is within 1%, and water's is too low by under 10% in SiO₂ and by about a quarter in porous SiCOH, but H₂'s in hydrogenated carbon is six times too high. Against membranes that probably have pores or defects, with no mark, the activation energies of He and H₂ in SiC:H are six to eight times too high, and in the most methylated SiCOH, He's is about 20% too high and CO₂'s a third of the measured one. So a deposited film may pass a gas far more easily than these cells do.", "known_errors": "These are of the barrier to permeation in r²SCAN+rVV10, with percentages of the values' mean size. A case's cells scatter by 0.42 eV (37%) on average, as a standard deviation, so a median of five is itself rough. In cells of 22 films, nearly all of light elements, eight k-points or single points in a second code (our DFT code) each moved it by under 0.01 eV (under 1%) on average. Relaxing at the final settings moved it by 0.02 eV (1%), mostly through one cell that fell by a fifth. In the learned potential, eight copies of the cell with one molecule lowered it by 0.04 eV (3%) on average, and by up to 0.12 eV, in the 20 that converged. A harder search from another seed gave the same value, to 0.03 eV, in 24 of 28 cells, a lower one in two, a higher one in one, and no path in one. ", "film_alone": {"atoms_in_a_cell": {"Ge": 34, "Se": 68}, "density_g_per_cm3": 4.17, "median_gap_at_Γ_eV": {"r²SCAN+rVV10": 1.17, "rev-vdW-DF2": 0.94, "PBE0-D3(BJ)": 2.36, "r²SCAN": 1.17}}, "definitions": "A cell's path is the lowest that was found on which the gas can go on without end, in any one direction, through the periodic film. A window is a narrow place between two voids, and a top is a maximum of the energy along a path. The barrier to permeation is the highest top's energy minus the free gas's, and is negative where the whole path lies below that. The barrier to diffusion is that top's energy minus the cell's lowest site's, for a gas that has come to equilibrium among the sites. The gas has to stay whole, with no new covalent bond, though it may bind to a metal's ion, and H₂O, NH₃, HF and H₂ to any cation. Nothing here includes pinholes, cracks, grain boundaries, pores wider than a cell or transport after a reaction, any of which can carry far more in a real film. The potential searched the windows, dropping any hop in which the gas reacts, and it alone shows that a path joins up. DFT converged those of its tops that could be the highest, and their rivals, and then relaxed to both sides of the highest. A ring is a loop of the film's bonds at that top. The gas is followed in straight lines from the top to the minima on both sides, and may cross the smallest ring well before or after the top, which counts only if that ring is still whole. A larger ring is also named if one was found around the gas at the top. A top's lowest vibration is taken for the one along the path, and is left out. The gas's vibrations are harmonic, with the film held. One whose force constant is negative or under 0.05 eV/Å² is listed as soft, and is raised to that wherever it's used. The film's strain energy is that of its atoms as they stand, with the gas taken away, minus the relaxed film's. Two of the film's atoms count as bonded up to 0.33 Å beyond their covalent radii's sum, but not a metal to a metal, Si or Ge, nor two cations that only share an edge. A bond is listed as broken or made only if their distance also changes by more than 0.5 Å.", "cells_with_a_value": 5, "doubts": ["Some of these results are doubtful; see the notes after them."], "median_barrier_to_permeation_eV": {"r²SCAN+rVV10": 0.41, "rev-vdW-DF2": 0.43, "PBE0-D3(BJ)": 0.37, "r²SCAN": 0.74}, "methods_with_dispersion_agree_on_that": {"on_the_sign": true, "spread_eV": 0.06, "as_a_percent_of_r²SCAN+rVV10's": 15}, "median_barrier_to_diffusion_eV": {"r²SCAN+rVV10": 0.83, "rev-vdW-DF2": 0.84, "PBE0-D3(BJ)": 0.78, "r²SCAN": 0.88}, "r²SCAN+rVV10's_medians_with_the_gas's_zero-point_energy_eV": {"permeation": 0.44, "diffusion": 0.84}, "rough_permeability": {"about": "By transition-state theory at each cell's highest top alone: (kT/h) × (q_top/q_gas) × exp(−E/kT) × L²/(3V) ÷ RT. E is the barrier to permeation with no zero-point energy, L the path's repeat and V the cell's volume. q_top is the partition function of the gas's vibrations there, less the lowest, and q_gas the free ideal gas's in a unit volume, both from the bottoms of their wells. Every method takes r²SCAN+rVV10's vibrations. For a dilute gas, the flux through a film is this times the difference in pressure, divided by the thickness. It leaves out other paths and tops, tunnelling, the film's own motion and any change in the film on heating. It's therefore uncertain by a power of ten at best, and by many where the barrier is high, the film is cold or the cells differ. At 25 °C the median cell's lowest site would be half full at about 1e5 Pa, above which the gas isn't dilute and this may not hold.", "median_log10_of_mol_per_m_s_Pa": {"25 °C": {"r²SCAN+rVV10": -23.0, "rev-vdW-DF2": -23.3, "PBE0-D3(BJ)": -22.3, "r²SCAN": -28.6}, "200 °C": {"r²SCAN+rVV10": -20.1, "rev-vdW-DF2": -20.3, "PBE0-D3(BJ)": -19.7, "r²SCAN": -23.7}, "400 °C": {"r²SCAN+rVV10": -18.6, "rev-vdW-DF2": -18.7, "PBE0-D3(BJ)": -18.3, "r²SCAN": -21.1}}, "r²SCAN+rVV10's_in_each_cell": {"25 °C": [-31.0, -23.0, -20.7, -28.1, -18.8], "200 °C": [-25.3, -20.1, -18.7, -23.3, -17.4], "400 °C": [-22.3, -18.6, -17.6, -20.8, -16.6]}}, "by_cell": {"cell 1": {"search": "The potential tried 83 windows and relaxed 78 hops among 80 sites, in 52,267 force calls. The path repeats after 14.9 Å. DFT was run at 7 of its 12 tops, and at 3 of rival paths.", "highest_top": {"energy_above_the_free_gas_eV": {"r²SCAN+rVV10": 0.88, "rev-vdW-DF2": 0.9, "PBE0-D3(BJ)": 0.86, "r²SCAN": 1.18}, "r²SCAN+rVV10": {"it_is": "a converged saddle", "zero-point_energy_above_the_free_gas's_eV": 0.02, "gas's_wavenumbers_per_cm": [120, 130, 140, 170, 560, 570, 1340, 2380], "gas's_bonds_Å": [1.167, 1.172], "nearest_contacts_Å": "C···Se 2.99, O···Se 3.06, C···Se 3.10, O···Se 3.15, O···Se 3.19, C···Se 3.20", "gas's_Bader_charge": -0.11, "from_its_centre_to_the_untouched_film's_nearest_atom_Å": 1.75, "film's_largest_move_Å": "Se 1.69", "film's_strain_energy_eV": 0.96, "film's_bonds_changed": "none", "gas's_atoms_from_its_centre_Å": "C 0.01 0.00 -0.01; O -0.66 -0.68 -0.68; O 0.65 0.68 0.69", "film's_atoms_within_4_Å_of_that_centre": "Se 2.11 0.32 -2.11; Se 1.69 -2.42 0.97; Se -1.84 2.60 -0.27; Se -1.59 0.80 2.96; Se -3.38 0.90 -0.80; Ge 0.58 0.15 -3.88"}}, "barrier_to_diffusion_eV": {"r²SCAN+rVV10": 1.32, "rev-vdW-DF2": 1.28, "PBE0-D3(BJ)": 1.28, "r²SCAN": 1.33}, "the_step_across_that_top_in_r²SCAN+rVV10": {"gas's_move_Å": 2.3, "film's_largest_move_Å": 1.2, "smallest_ring_found_that_the_gas_passes_through": "our search found none, but can miss a large one", "top_above_the_minima_on_its_two_sides,_at_the_relaxations'_settings_eV": [0.33, 0.03]}}, "cell 2": {"search": "The potential tried 72 windows and relaxed 54 hops among 64 sites, in 33,156 force calls. The path repeats after 20.0 Å. DFT was run at 5 of its 11 tops, and at 2 of rival paths.", "highest_top": {"energy_above_the_free_gas_eV": {"r²SCAN+rVV10": 0.41, "rev-vdW-DF2": 0.43, "PBE0-D3(BJ)": 0.37, "r²SCAN": 0.74}, "r²SCAN+rVV10": {"it_is": "a converged saddle", "zero-point_energy_above_the_free_gas's_eV": 0.02, "gas's_wavenumbers_per_cm": [100, 130, 140, 210, 570, 590, 1350, 2390], "gas's_bonds_Å": [1.168, 1.169], "nearest_contacts_Å": "O···Se 3.00, C···Se 3.04, O···Se 3.04, O···Se 3.15, C···Se 3.27, O···Se 3.32", "gas's_Bader_charge": -0.11, "from_its_centre_to_the_untouched_film's_nearest_atom_Å": 2.28, "film's_largest_move_Å": "Se 0.79", "film's_strain_energy_eV": 0.45, "film's_bonds_changed": "none", "gas's_atoms_from_its_centre_Å": "C 0.00 -0.01 0.00; O -0.97 -0.44 0.47; O 0.97 0.45 -0.47", "film's_atoms_within_4_Å_of_that_centre": "Se 0.38 -2.06 -2.20; Se 2.01 -1.16 2.31; Se 1.27 2.73 1.46; Se -2.36 0.72 -2.51; Ge -0.75 2.40 -2.61; Ge 0.03 -1.19 3.68; Ge 2.69 1.15 2.53; Se -1.41 0.70 3.56; Se -1.48 -2.64 2.51; Se -0.84 3.81 -0.68; Se 1.37 1.70 -3.33"}}, "barrier_to_diffusion_eV": {"r²SCAN+rVV10": 0.83, "rev-vdW-DF2": 0.81, "PBE0-D3(BJ)": 0.78, "r²SCAN": 0.88}, "the_step_across_that_top_in_r²SCAN+rVV10": {"gas's_move_Å": 2.6, "film's_largest_move_Å": 0.4, "smallest_ring_found_that_the_gas_passes_through": "our search found none, but can miss a large one", "top_above_the_minima_on_its_two_sides,_at_the_relaxations'_settings_eV": [0.27, 0.14]}}, "cell 3": {"search": "The potential tried 71 windows and relaxed 25 hops among 47 sites, in 20,898 force calls. The path repeats after 14.5 Å. DFT was run at 4 of its 6 tops, and at 0 of rival paths.", "highest_top": {"energy_above_the_free_gas_eV": {"r²SCAN+rVV10": 0.28, "rev-vdW-DF2": 0.4, "PBE0-D3(BJ)": 0.24, "r²SCAN": 0.58}, "r²SCAN+rVV10": {"zero-point_energy_above_the_free_gas's_eV": 0.02, "gas's_wavenumbers_per_cm": [70, 110, 130, 190, 580, 610, 1340, 2390], "gas's_bonds_Å": [1.169, 1.17], "nearest_contacts_Å": "O···Se 2.97, C···Se 3.02, O···Se 3.25, O···Se 3.30, O···Se 3.30, C···Se 3.34", "gas's_Bader_charge": -0.08, "from_its_centre_to_the_untouched_film's_nearest_atom_Å": 2.13, "film's_largest_move_Å": "Se 1.21", "film's_strain_energy_eV": 0.48, "film's_bonds_changed": "none", "gas's_atoms_from_its_centre_Å": "C 0.00 0.01 0.00; O -1.15 0.11 0.19; O 1.15 -0.12 -0.19", "film's_atoms_within_4_Å_of_that_centre": "Se 0.13 3.03 0.03; Se -1.81 -2.77 -0.14; Se -0.18 1.29 -3.08; Se 0.43 -1.81 -3.01; Se -1.16 -1.55 3.04; Se 0.99 1.32 3.22; Se 2.20 -2.64 1.66; Ge -0.97 3.20 -2.05"}}, "barrier_to_diffusion_eV": {"r²SCAN+rVV10": 0.76, "rev-vdW-DF2": 0.84, "PBE0-D3(BJ)": 0.69, "r²SCAN": 0.79}, "the_step_across_that_top_in_r²SCAN+rVV10": {"gas's_move_Å": 5.5, "film's_largest_move_Å": 0.9, "smallest_ring_found_that_the_gas_passes_through": "Ge₁₃Se₁₃", "top_above_the_minima_on_its_two_sides,_at_the_relaxations'_settings_eV": [0.61, 0.07]}}, "cell 4": {"search": "The potential tried 74 windows and relaxed 60 hops among 64 sites, in 43,277 force calls. The path repeats after 24.4 Å. DFT was run at 3 of its 10 tops, and at 7 of rival paths.", "highest_top": {"energy_above_the_free_gas_eV": {"r²SCAN+rVV10": 0.73, "rev-vdW-DF2": 0.75, "PBE0-D3(BJ)": 0.7, "r²SCAN": 1.07}, "r²SCAN+rVV10": {"it_is": "a converged saddle", "zero-point_energy_above_the_free_gas's_eV": 0.02, "gas's_wavenumbers_per_cm": [100, 120, 140, 220, 550, 590, 1350, 2390], "gas's_bonds_Å": [1.169, 1.169], "nearest_contacts_Å": "O···Se 2.83, O···Se 2.96, C···Se 3.06, O···Se 3.23, C···Se 3.34, O···Se 3.35", "gas's_Bader_charge": -0.11, "from_its_centre_to_the_untouched_film's_nearest_atom_Å": 2.42, "film's_largest_move_Å": "Se 1.07", "film's_strain_energy_eV": 0.71, "film's_bonds_changed": "none", "gas's_atoms_from_its_centre_Å": "C 0.01 0.01 -0.01; O 0.16 -1.02 -0.54; O -0.17 1.02 0.55", "film's_atoms_within_4_Å_of_that_centre": "Se 0.01 1.58 -2.64; Se 3.02 -0.29 -0.71; Se -0.40 -1.73 2.82; Se -2.27 -2.47 -0.66; Ge -2.49 -1.79 1.57; Ge -3.61 0.92 -0.38; Se -3.17 0.46 1.95; Ge 3.28 -1.98 0.95; Se 2.34 2.82 1.51"}}, "barrier_to_diffusion_eV": {"r²SCAN+rVV10": 1.0, "rev-vdW-DF2": 0.92, "PBE0-D3(BJ)": 0.98, "r²SCAN": 1.04}, "the_step_across_that_top_in_r²SCAN+rVV10": {"gas's_move_Å": 3.8, "film's_largest_move_Å": 1.0, "smallest_ring_found_that_the_gas_passes_through": "Ge₉Se₉", "top_above_the_minima_on_its_two_sides,_at_the_relaxations'_settings_eV": [0.77, 0.12]}}, "cell 5": {"search": "The potential tried 71 windows and relaxed 28 hops among 43 sites, in 18,971 force calls. The path repeats after 14.8 Å. DFT was run at 3 of its 11 tops, and at 0 of rival paths.", "highest_top": {"energy_above_the_free_gas_eV": {"r²SCAN+rVV10": 0.17, "rev-vdW-DF2": 0.16, "PBE0-D3(BJ)": 0.2, "r²SCAN": 0.48}, "r²SCAN+rVV10": {"it_is": "the highest of a few structures that were relaxed across the path, as no saddle converged near the proposed one", "zero-point_energy_above_the_free_gas's_eV": 0.02, "gas's_wavenumbers_per_cm": [60, 90, 110, 200, 590, 620, 1350, 2390], "gas's_bonds_Å": [1.168, 1.171], "nearest_contacts_Å": "O···Se 2.85, O···Se 2.99, O···Se 3.25, O···Se 3.58, O···Ge 3.63, O···Se 3.66", "gas's_Bader_charge": -0.06, "from_its_centre_to_the_untouched_film's_nearest_atom_Å": 2.62, "film's_largest_move_Å": "Se 0.47", "film's_strain_energy_eV": 0.26, "film's_bonds_changed": "none", "gas's_atoms_from_its_centre_Å": "C -0.01 -0.01 0.01; O 0.17 -0.88 -0.75; O -0.17 0.88 0.75", "film's_atoms_within_4_Å_of_that_centre": "Se -1.86 -1.14 2.14; Se 0.22 2.73 -1.38; Se 2.20 -0.59 2.44; Ge 2.50 2.07 -1.70; Se -3.77 1.15 0.05"}}, "barrier_to_diffusion_eV": {"r²SCAN+rVV10": 0.55, "rev-vdW-DF2": 0.5, "PBE0-D3(BJ)": 0.56, "r²SCAN": 0.57}, "the_step_across_that_top_in_r²SCAN+rVV10": {"gas's_move_Å": 3.0, "film's_largest_move_Å": 0.6, "smallest_ring_found_that_the_gas_passes_through": "Ge₁₂Se₁₁", "top_above_the_minima_on_its_two_sides,_at_the_relaxations'_settings_eV": [0.53, 0.06]}}}, "notes_on_the_results": {"doubts": ["At cell 1's highest top, the film has settled 0.18 eV below its first form, even with the gas taken out, so that energy counts from the settled film.", "At cell 1's lowest site, the film has settled 0.18 eV below its first form, even with the gas taken out, so that energy counts from the settled film."]}, "run_times": ["r²SCAN+rVV10 relaxation and vibrations of the free gas, in VASP (3 atoms): 608 s on 16 vCPUs (Intel Xeon).", "single points in r²SCAN+rVV10, then rev-vdW-DF2, then r²SCAN, then PBE0-D3(BJ), in VASP, 18 runs (3 to 105 atoms): 222 to 8,638 s each on 16 vCPUs (AMD EPYC, Intel Xeon).", "r²SCAN+rVV10 relaxation of the film alone, in VASP, 13 runs (102 atoms): 765 to 5,057 s each on 16 vCPUs (AMD EPYC, Intel Xeon).", "the search for sites and paths with the learned potential PET-MAD-S 1.6, 5 runs (105 atoms): 1,671 to 4,414 s each on 16 vCPUs (AMD EPYC, Intel Xeon).", "r²SCAN+rVV10 relaxation of the gas at a site, in VASP, 20 runs (105 atoms): 573 to 4,315 s each on 16 vCPUs (AMD EPYC, Intel Xeon).", "r²SCAN+rVV10 search for the saddle at a top, in VASP, 34 runs (105 atoms): 1,183 to 9,358 s each on 16 vCPUs (AMD EPYC, Intel Xeon).", "r²SCAN+rVV10 relaxations from both sides of the highest top, in VASP, 5 runs (105 atoms): 3,473 to 6,263 s each on 16 vCPUs (AMD EPYC, Intel Xeon).", "single points in r²SCAN+rVV10, in VASP, 10 runs (102 atoms): 761 to 1,341 s each on 16 vCPUs (AMD EPYC, Intel Xeon).", "r²SCAN+rVV10 vibrations of the gas in the held film, in VASP, 10 runs (105 atoms): 3,485 to 7,667 s each on 16 vCPUs (AMD EPYC, Intel Xeon)."]}